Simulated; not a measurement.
{"formula": "Y2Co2Ag", "space_group": "P4/mbm", "property": "orbital make-up of the electronic states", "method": {"name": "r²SCAN, with Löwdin's projections of the states", "program": "our DFT code", "known_error": "In our tests on 61 crystals, our DFT code and VASP agreed within 0.05 eV on a centre and 1 point on a share nine times in ten, but another choice of orbitals often changes a share by 10 to 60% of itself, and typically moves a centre by 0.1 eV, or by 0.3 for an early metal's d and 0.7 for a metal's p."}, "notes": ["Our DFT code projects the states on free atoms' orbitals, made orthogonal by Löwdin's method, and our own script averages over energy, so counts and shares are approximate.", "A shell's centre is the mean energy of the middle 80% of its filled states, over all its element's atoms, and its marks are the means around their 10% and 90% points. Its count includes its share of the bonds, so a formally empty shell has one too.", "Energies are from the Fermi level, and states are counted down to −12 eV, or −17 for Y 4d. A shell may have gaps between its marks, so its centre is a mean and needn't be a level. Weight in a distant band can pull a mark far out, and the centre too.", "Densities of states are of both spins, and are converged to about 5%, except beside narrow peaks and in dips. Those at the Fermi level are averaged over about 0.1 eV, so beside a steep edge they take in its tail.", "The rest of the states lies in shells that aren't named, such as most elements' outer s, or in no orbital, as between the atoms. Most metals' empty p shells aren't projected on, so their neighbours' counts and shares take in part of that weight.", "The d shell of Y is wide enough to take in part of the neighbours' states, so its weight in the filled states and at the Fermi level can be too high.", "The remaining notes are on the crystal's structure and ground state.", "r²SCAN puts the magnetic metals Cr, Fe and Co too low in energy beside many of their compounds, so one that has been made can seem unstable, most of all where that element is among its competing phases.", "r²SCAN can give a metal moments that are too large, or that the real one lacks, and can choose the wrong order."], "structure": {"cell": {"a": 7.298, "c": 3.71}, "sites": [["Y", "4g", 0.1819, 0.6819, 0], ["Co", "4h", 0.3901, 0.8901, 0.5], ["Ag", "2b", 0, 0, 0.5]], "relaxed_in": "r²SCAN", "starting_structure": "a calculated one from the Alexandria database"}, "values": {"filled_shells": {"Y 4d": {"electrons_per_atom": 2.2, "centre_eV": -2.01, "lower_mark_eV": -4.3, "upper_mark_eV": -0.5}, "Co 3d": {"electrons_per_atom": 7.9, "centre_eV": -2.0, "lower_mark_eV": -3.3, "upper_mark_eV": -0.7}, "Ag 4d": {"electrons_per_atom": 9.8, "centre_eV": -4.99, "lower_mark_eV": -5.2, "upper_mark_eV": -4.3}}, "states_at_the_fermi_level_per_eV_per_atom": 0.63, "mean_states_per_eV_per_atom_in_ranges_from_the_fermi_level": {"−1.5 to 0 eV": 1.0, "−0.3 to 0 eV": 0.64, "0 to 0.3 eV": 0.77, "0 to 1.5 eV": 0.83}, "shares_at_the_fermi_level_percent": {"Co 3d": 45, "Y 4d": 35, "Ag 4d": 1, "the rest": 19}, "states_at_the_fermi_level_per_eV_per_atom_of_its_element": {"Y 4d": 0.55, "Co 3d": 0.72, "Ag 4d": 0.039}}, "ground_state": {"method": "r²SCAN", "program": "our DFT code", "energy_above_hull_meV_per_atom": 135, "magnetic_order": "ferromagnetic"}, "notes_on_the_results": {"notes": ["Within 1.5 eV of the Fermi level the density of states, per eV and atom and averaged over about 0.1 eV, is highest (1.98) at the lower end of that range. Within 1.5 eV of the Fermi level it is lowest (0.61) at +0.80 eV."]}, "run_times": {"this_property": ["Our DFT code, r²SCAN single point with density of states (10 atoms, 250 k-points, 1,458-point k-mesh for the density of states, spin-polarised): 78 s on 16 vCPUs (Intel Xeon)."]}}